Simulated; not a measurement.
{"step": "CH3CH2OH* → CH3CH2O* + H*", "covered_by": "(MeCp)*, 3 in the cell, or 1.9 a nm²", "abbreviations": {"MeCp": "methylcyclopentadienyl, C6H7"}, "face": "Ru(0001)", "about": "Part of a network of reactions for the thermal atomic layer deposition of Ru on itself. The slab was cut from the crystal at rev-vdW-DF2's lattice (a = 2.711, c = 4.276 Å), and is 6.4 Å thick, with its lowest 50% of atoms held. In rev-vdW-DF2's tests of this slab with Cl, CO and an adatom, a finer k-mesh than the energies' moved an energy of adsorption by up to 0.01 eV (0.5%), a wider cell (where the site was the same) by 0.01 eV (0.6%), and more held layers by 0.07 eV (3.3%), where the percentages are of those energies' mean size.", "method": "Plane-wave PAW DFT in our DFT code. rev-vdW-DF2 made the structures and vibrations, from starts that learned potentials proposed, and r²SCAN+rVV10, optB88-vdW and RPBE are single points on those structures. optB88-vdW is close kin to rev-vdW-DF2, so their agreement shows little. RPBE has no dispersion, so it binds large fragments too weakly, to the slab and to each other. A star marks what is adsorbed. Energies are electronic, with no zero-point energy unless they say so. PET-MAD ran with D3 dispersion. The slab is Ru100, with its lowest 50 atoms held, in a cell of 1.59 nm² by 22.5 Å, with a dipole correction. Its k-mesh is 2×2 shifted for structures and 3×3 shifted for energies, which are extrapolated from a Gaussian smearing of 0.2 eV. Each energy had a search for lower electronic states. rev-vdW-DF2's also tested for a magnet, and the other methods have spin only where it found one. In a bond or a structure the slab's atoms are marked (s) and the layer's (l), and z is from the slab's highest atom under the layer alone. Atoms count as bonded within 1.22 times the sum of their covalent radii plus 0.1 Å, and hollows of different stacking aren't told apart. Wavenumbers are with the slab held still, so by the reduced mass the stretch of a bond to one of its atoms is too low, by up to about half where that atom is much the lighter. The layer is held still too, so the stretch of a heavy atom's bond to one of its light atoms can be several times too low. The layer's copies are spectators, and whatever the equation names is added to them. Every structure has that same count, which stay whole on the slab but are arranged anew, and its energy is taken against the layer alone, as its own search arranged it, which needn't be the lowest way. What is added can squeeze the spectators into the rest of a small cell, which can cost more than on a wide face at this coverage. Only a metal atom that is added, bare or in a complex, may bond to spectators, and not if one of its ligands is their like. Any other bond to one counts as another species, and so as another step. Whether such a layer would form, or last at a process's temperature, isn't tested here. Each reactant and product is at its lowest found, in a cell of its own with the whole layer.", "the_layer_alone_in_rev-vdW-DF2": {"copies_by_their_bonds": {"C to 1 Ru (×5)": 2, "C to 1 Ru (×4); C to 2 Ru": 1}}, "search": "The learned potential PET-MAD began 18 scans and 40 guesses with the bonds half made, tried tops in 64 further arrangements of the spectators, and refined the lowest. DFT tried 3 of its lowest paths, and a lower one may exist. Moves between sites, of the spectators too, are taken to be faster than the step.", "known_errors": ["Against 15 barriers of small molecules on Ru, Rh, Ir and NiAl, derived from measurements (three are those of functionals that match molecular beams, one of them RPBE), the mean absolute error was 0.41 eV (46% of the mean size) in rev-vdW-DF2, 0.50 (55%) in r²SCAN+rVV10, 0.35 (39%) in optB88-vdW and 0.16 (18%) in RPBE. On average rev-vdW-DF2 put the 7 from the gas 0.56 eV (77%) too low, the 5 splittings on the surface 0.29 eV (31%) too low and the 3 recombinations 0.28 eV (22%) too high. In rev-vdW-DF2, 29 differences between them of over 0.2 eV (0.87 on average) were 58% off, and 86% had the right sign. So rev-vdW-DF2 missed our pass mark (0.2 eV and 25%, with differences under 50% off and 85% right in sign). RPBE met it. Trends between faces are barely tested. No measured case had a halogen, a precursor or a large ligand, or was on Mo or a silicide.", "That check is of clean faces. Among spectators only two values were checked, water's binding among O on Ru and CO's barrier to burning among O on Rh (with 0.44 of a layer, against the measured 0.5), and the mean absolute error was 0.18 eV (20% of the mean size) in rev-vdW-DF2, 0.33 (37%) in r²SCAN+rVV10, 0.18 (21%) in optB88-vdW and 0.27 (30%) in RPBE. These are too few for a pass.", "A lower arrangement may exist. A fragment that is no step's reactant has seldom had such a start.", "Of 161 random states and tops on covered faces, a search twice as long from another seed found one lower by over 0.1 eV for 29 (18%), by 1.12 eV at most, and only a higher one for 25. It found one for 1 of the 2 that had none.", "In 14 random cases with no spin in the narrower cells, VASP's r²SCAN+rVV10 gave the saddles' heights over their two ends within 0.008 eV of this program's on average (1.0% of their mean size), and 0.04 eV at worst."], "outcome": "The top is a saddle that was converged on DFT's forces, with a negative curvature along its mode. DFT relaxations from its two sides gave the structures before and after it. Those could stop at 0.05 eV/Å, so either may be a shelf and no true minimum.", "top_above_the_reactants_eV": {"covered": {"rev-vdW-DF2": 0.53, "r²SCAN+rVV10": 0.56, "optB88-vdW": 0.57, "RPBE": 0.67, "range": "0.14 eV, 24% of their mean size (0.04 eV without RPBE)"}, "clean": {"rev-vdW-DF2": 0.72, "r²SCAN+rVV10": 0.77, "optB88-vdW": 0.77, "RPBE": 0.85}}, "top_above_the_free_molecule_eV": {"covered": {"rev-vdW-DF2": -0.22, "r²SCAN+rVV10": -0.34, "optB88-vdW": -0.25, "RPBE": 0.87, "range": "1.21 eV, 288% of their mean size (0.12 eV without RPBE)", "signs": "differ, but only by RPBE's"}, "clean": {"rev-vdW-DF2": -0.12, "r²SCAN+rVV10": -0.25, "optB88-vdW": -0.11, "RPBE": 0.83}}, "top_above_the_products_eV": {"covered": {"rev-vdW-DF2": 1.31, "r²SCAN+rVV10": 1.42, "optB88-vdW": 1.31, "RPBE": 1.18, "range": "0.24 eV, 18% of their mean size (0.11 eV without RPBE)"}, "clean": {"rev-vdW-DF2": 1.47, "r²SCAN+rVV10": 1.6, "optB88-vdW": 1.47, "RPBE": 1.39}}, "reaction_energy_eV": {"covered": {"rev-vdW-DF2": -0.79, "r²SCAN+rVV10": -0.86, "optB88-vdW": -0.74, "RPBE": -0.51, "range": "0.35 eV, 48% of their mean size (0.12 eV without RPBE)", "signs": "agree"}, "clean": {"rev-vdW-DF2": -0.75, "r²SCAN+rVV10": -0.83, "optB88-vdW": -0.7, "RPBE": -0.54}}, "rise_of_the_top_from_the_clean_face_eV": {"rev-vdW-DF2": -0.1, "r²SCAN+rVV10": -0.09, "optB88-vdW": -0.14, "RPBE": 0.04, "range": "0.18 eV, of values near zero (0.05 eV without RPBE)", "signs": "differ, but only by RPBE's"}, "rates": {"about": "By transition-state theory, at kT/h over the highest in free energy of the top and the two sides, with no tunnelling, diffusion or count of equivalent paths. Where two fragments meet, a constant is per site, and is to be multiplied by both coverages. The adsorbate's atoms vibrate harmonically on a rigid slab, with imaginary modes and those under 50 cm⁻¹ raised to that, which understates the entropy of what is loosely bound. They leave out the layer's own vibrations and the entropy of its arrangements.", "°C": [200, 300, 400], "forward": {"rev-vdW-DF2_zero_point_change_to_the_top_eV": -0.23, "rev-vdW-DF2_prefactor_over_the_top_at_300_°C_per_s": "5.1e+12", "log10_rate_constant_per_s": {"rev-vdW-DF2": [9.5, 10.1, 10.6], "r²SCAN+rVV10": [9.1, 9.8, 10.3], "optB88-vdW": [9.0, 9.7, 10.2], "RPBE": [8.0, 8.9, 9.5], "range": [1.5, 1.2, 1.1], "range_without_RPBE": [0.5, 0.4, 0.4]}}, "backward": {"rev-vdW-DF2_zero_point_change_to_the_top_eV": -0.11, "rev-vdW-DF2_prefactor_over_the_top_at_300_°C_per_s": "1.3e+13", "log10_rate_constant_per_s": {"rev-vdW-DF2": [0.2, 2.5, 4.2], "r²SCAN+rVV10": [-0.9, 1.6, 3.4], "optB88-vdW": [0.2, 2.5, 4.2], "RPBE": [1.6, 3.7, 5.2], "range": [2.5, 2.1, 1.8], "range_without_RPBE": [1.1, 0.9, 0.8]}}, "from_the_gas": {"about": "Of an ideal gas that is trapped at every collision, and then either leaves or takes this step, on 15 sites a nm². It assumes a free way to where the path begins, which may be a ready hole in the layer, so the real chance may be orders of magnitude lower.", "collisions_per_site_and_s_at_10_Pa": [12000.0, 11000.0, 10000.0], "log10_chance_per_collision_if_the_way_in_is_free": {"rev-vdW-DF2": [-0.3, -0.6, -1.0], "r²SCAN+rVV10": [0.0, -0.1, -0.3], "optB88-vdW": [-0.1, -0.4, -0.8], "RPBE": [-11.4, -10.0, -9.0], "range": [11.4, 9.9, 8.7], "range_without_RPBE": [0.3, 0.5, 0.7]}}}, "in_rev-vdW-DF2": {"apart": {"CH3CH2OH*": "O to 1 Ru", "CH3CH2O*": "O to 3 Ru", "H*": "H to 3 Ru"}, "along_the_path": {"before": {"eV_against_the_top_on_the_structures_mesh": -0.52, "parting_O8–H9_Å": 0.99, "bonded": "O to 1 Ru"}, "top": {"eV_against_the_top_on_the_structures_mesh": 0.0, "parting_O8–H9_Å": 1.41, "bonded": "O to 1 Ru; H to 1 Ru"}, "after": {"eV_against_the_top_on_the_structures_mesh": -0.89, "parting_O8–H9_Å": 3.44, "bonded": "O to 1 Ru; H to 3 Ru"}}, "at_the_top": {"bonds_to_the_slab_Å": {"O8–Ru(s)": [2.16], "H9–Ru(s)": [1.93]}, "own_bonds_Å": {"C1–H2": 1.1, "C1–H3": 1.11, "C1–H4": 1.1, "C1–C5": 1.52, "C5–H6": 1.12, "C5–H7": 1.11, "C5–O8": 1.42}, "bader_charge_e": -0.4, "bader_charges_e": {"C1": 0.02, "H2": -0.01, "H3": -0.02, "H4": -0.0, "C5": 0.51, "H6": -0.02, "H7": -0.0, "O8": -0.99, "H9": 0.11}, "work_function_eV": {"the_layer_alone": 3.84, "with_it": 3.77}, "wavenumbers_cm-1": "1138i 67 78 125 145 213 262 335 426 609 763 831 867 1022 1069 1109 1236 1317 1334 1396 1411 1426 2692 2820 2887 2954 2997", "to_the_nearest_spectators_Å": ["H3–H(l) 2.43", "O8–H(l) 2.44", "H2–H(l) 2.66"], "structure_Å": "C1 0.00 0.00 3.25; H2 -0.65 0.69 3.82; H3 -0.55 -0.33 2.35; H4 0.21 -0.89 3.87; C5 1.29 0.68 2.84; H6 1.93 -0.05 2.27; H7 1.87 0.99 3.73; O8 1.04 1.83 2.05; H9 2.14 2.17 1.24; Ru(s) 0.68 1.60 -0.07; Ru(s) 3.43 1.63 -0.10; H(l) -1.48 -2.57 2.56; H(l) 1.13 4.25 2.26; H(l) -2.74 1.26 2.28"}}, "notes": ["Some of the clean face's values are from a cell of another width.", "In RPBE the reactant lies above the free molecule at this structure, so barriers and rates from that state mean little there."], "doubts": ["The barrier to getting through the layer from the gas has no estimate here, and may be what limits this step."], "run_times": ["a search for a fragment's layers with the learned potential PET-MAD (217 atoms): 6,153 s on 16 vCPUs (AMD EPYC).", "anneals by molecular dynamics, and relaxations with a learned potential, and not DFT (139 atoms): 61 s on one shared H100.", "relaxations with a learned potential, and not DFT (139 atoms): 2 s on one shared H100.", "rev-vdW-DF2 relaxation of a slab in our DFT code, 4 runs (139 atoms): 289 to 749 s each on 16 vCPUs (AMD EPYC).", "rev-vdW-DF2 single point on a slab in our DFT code, with a search for lower electronic states, 4 runs (139 to 148 atoms): 71 to 1,954 s each on 16 vCPUs (AMD EPYC, Intel Xeon).", "a search for a fragment's poses with the learned potential PET-MAD (109 atoms): 677 s on 16 vCPUs (AMD EPYC).", "a search for a step's saddles with the learned potential PET-MAD, 2 runs (109 to 148 atoms): 717 to 1,323 s each on 16 vCPUs (AMD EPYC).", "a search for a fragment's poses among spectators with the learned potential PET-MAD (148 atoms): 853 s on 16 vCPUs (Intel Xeon).", "rev-vdW-DF2 search for a saddle and its ends in our DFT code, with the learned potential PET-MAD choosing the steps (148 atoms): 5,676 s on 16 vCPUs (Intel Xeon).", "r²SCAN+rVV10 single point on a slab in our DFT code, with a search for lower electronic states, 2 runs (139 to 148 atoms): 377 to 569 s each on 16 vCPUs (AMD EPYC, Intel Xeon).", "optB88-vdW single point on a slab in our DFT code, with a search for lower electronic states, 2 runs (139 to 148 atoms): 137 to 143 s each on 16 vCPUs (Intel Xeon).", "RPBE single point on a slab in our DFT code, with a search for lower electronic states, 2 runs (139 to 148 atoms): 64 to 86 s each on 16 vCPUs (AMD EPYC).", "rev-vdW-DF2 force constants of an adsorbate by finite differences in our DFT code, 2 runs (148 atoms): 833 to 1,482 s each on 16 vCPUs (AMD EPYC, Intel Xeon)."]}